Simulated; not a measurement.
{"formula": "KHC3O2", "space_group": "P2_1/c", "property": "relaxed structure and formation energy", "method": {"name": "r²SCAN", "program": "dft", "known_error": "On compounds other than oxides and halides in our tests, it missed measured formation enthalpies by 0.06 eV per atom and volumes by 1.6% on average. Its competing phases and elements may have used one too. Put on one zero, their energies agreed within 0.13 meV per atom in nine of ten, but about one magnetic run in fifty ended in another state."}, "notes": ["A learned potential took the relaxation's first steps, and DFT finished it. No distortion of lower symmetry was looked for, except any that an order of spins or orbitals brings, so the crystal may be unstable against one.", "The hull is built from a list of measured and predicted phases of these elements, in the same method. Most of those were relaxed by a learned potential and then loosely by DFT, which in a few left the potential's cell as it was.", "An organic compound can lie far above the hull and still keep, since its bonds change only over high barriers.", "A label such as C1 counts that element's sites, in the structure's order.", "The formation energy is relative to bcc K, H₂ molecules, graphite and O₂ molecules.", "Our list of phases has no other structure of this formula, so none was compared.", "The gap in r²SCAN is typically 20 to 30% too narrow, by our tests."], "values": {"formation_energy_eV_per_atom": -0.829, "energy_above_hull_meV_per_atom": 223, "cohesive_energy_eV_per_atom": 5.36, "band_gap_eV": 2.01, "gap_is_direct": false, "least_direct_gap_eV": 2.04, "density_g_per_cm3": 2.01, "volume_Å3_per_atom": 12.77, "magnetic_order": "none", "dimensions_of_bonding": 3, "is_polar": false, "nearest_neighbours_Å": {"H–C": 1.09, "C–O": 1.26, "K–O": 2.69}, "neighbours": {"K": "6 O at 2.69 to 2.99 Å and 2 C at 3.15 and 3.19 Å [4 more C at 3.46 to 3.55 Å]", "H": "1 C at 1.09 Å", "C1 and C3": "1 O at 1.26 Å and 2 C at 1.40 to 1.54 Å", "C2": "1 H at 1.09 Å, 2 C at 1.40 Å (C–C–C 123°) and 1 K at 3.19 Å", "O1 and O2": "1 C at 1.26 Å and 3 K at 2.69 to 2.99 Å"}, "shortest_distances_of_other_pairs_Å": {"K–K": 3.93}, "lowest_mixture_of_other_formulas": [{"formula": "K4(CO3)2·3H2O", "space_group": "C2/c", "share_of_atoms": 0.5, "formation_energy_eV_per_atom": -1.558, "structure_is_from": "the Materials Project"}, {"formula": "C", "share_of_atoms": 0.357}, {"formula": "K2CO3", "space_group": "P2_1/c", "share_of_atoms": 0.143, "formation_energy_eV_per_atom": -1.914, "structure_is_from": "the Materials Project"}], "energy_above_that_mixture_meV_per_atom": 223}, "measured": ["Measured at an unlisted temperature: a = 3.925 Å, b = 11.236 Å, c = 8.334 Å and β = 102.76° (Molčanov et al., CrystEngComm, 2012; COD 7208891). The relaxed volume is 0.3% smaller. In the measured cell, the relaxed fractional coordinates put every atom but H within 0.03 Å of its measured place, and every H within 0.12 Å. A measured place of H is often rough, above all where it was found with X-rays, which hardly see H and put it too near the atom that it is bonded to.", "Measured: volume 12.80 Å³/atom (293 K, diffraction)."], "structure": {"cell": {"a": 3.93, "b": 11.183, "c": 8.36, "beta": 103.4}, "sites": [["K", "4e", 0.2435, 0.1642, 0.46], ["H", "4e", 0.3204, 0.6546, 0.6852], ["C", "4e", 0.3001, 0.6055, 0.4348], ["C", "4e", 0.4025, 0.5894, 0.6053], ["C", "4e", 0.4057, 0.5103, 0.3226], ["O", "4e", 0.1316, 0.6951, 0.367], ["O", "4e", 0.3172, 0.5278, 0.17]], "relaxed_in": "r²SCAN", "before_relaxation": {"source": "a measured one from the Crystallography Open Database", "space_group": "P2_1/c", "cell": {"a": 3.925, "b": 11.236, "c": 8.334, "beta": 102.76}, "sites": [["K", "4e", 0.2382, 0.164, 0.4599], ["H", "4e", 0.326, 0.649, 0.675], ["C", "4e", 0.3022, 0.6055, 0.4353], ["C", "4e", 0.4024, 0.5896, 0.6056], ["C", "4e", 0.407, 0.5097, 0.3226], ["O", "4e", 0.1373, 0.6945, 0.3669], ["O", "4e", 0.3187, 0.5268, 0.1706]]}}, "notes_on_the_results": {"notes": ["The relaxed crystal is itself among the listed phases, and the Materials Project or the COD lists a sample in its space group.", "No moments survive from a start with parallel spins.", "The band gap is indirect, from a point near k = (0.14, 0.06, −0.53) to Γ. The least direct gap lies at Γ. Here k is in the reciprocal axes of the conventional cell."]}, "run_times": {"relaxation_and_ground_state": ["r²SCAN single point (28 atoms, 24 k-points, spin-polarised): 18 s on 4 vCPUs (AMD EPYC).", "r²SCAN single point (28 atoms, 120 k-points): 11 s on 16 vCPUs (AMD EPYC).", "r²SCAN relaxation (28 atoms, 24 k-points, 7 steps): 10 s on 16 vCPUs (AMD EPYC).", "r²SCAN single point with band energies, 2 runs (28 atoms, 24 k-points): 9 s (bands at 15 k-points) and 11 s (bands at 75 k-points) on 16 vCPUs (AMD EPYC).", "Together these used 12 vCPU-minutes."]}}